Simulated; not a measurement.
{"formula": "Ta4GeB", "space_group": "P4/mcc", "property": "orbital make-up of the electronic states", "method": {"name": "r²SCAN, with Löwdin's projections of the states", "program": "our DFT code", "known_error": "In our tests on 61 crystals, our DFT code and VASP agreed within 0.05 eV on a centre and 1 point on a share nine times in ten, but another choice of orbitals often changes a share by 10 to 60% of itself, and typically moves a centre by 0.1 eV, or by 0.3 for an early metal's d and 0.7 for a metal's p."}, "notes": ["Our DFT code projects the states on free atoms' orbitals, made orthogonal by Löwdin's method, and our own script averages over energy, so counts and shares are approximate.", "A shell's centre is the mean energy of the middle 80% of its filled states, over all its element's atoms, and its marks are the means around their 10% and 90% points. Its count includes its share of the bonds, so a formally empty shell has one too.", "Energies are from the Fermi level, and states are counted down to −17 eV. A shell may have gaps between its marks, so its centre is a mean and needn't be a level. Weight in a distant band can pull a mark far out, and the centre too.", "Densities of states are of both spins, and are converged to about 5%, except beside narrow peaks and in dips. Those at the Fermi level are averaged over about 0.1 eV, so beside a steep edge they take in its tail.", "The rest of the states lies in shells that aren't named, such as most elements' outer s, or in no orbital, as between the atoms. Most metals' empty p shells aren't projected on, so their neighbours' counts and shares take in part of that weight.", "These states are calculated without spin–orbit coupling, which would split Ta 5d."], "structure": {"cell": {"a": 6.006, "c": 5.033}, "sites": [["Ta", "8m", 0.1838, 0.3568, 0], ["Ge", "2a", 0, 0, 0.25], ["B", "2c", 0.5, 0.5, 0.25]], "relaxed_in": "r²SCAN", "starting_structure": "a calculated one from the Alexandria database"}, "values": {"filled_shells": {"Ta 5d": {"electrons_per_atom": 4.0, "centre_eV": -2.6, "lower_mark_eV": -5.9, "upper_mark_eV": -0.8}, "Ge 4s": {"electrons_per_atom": 1.2, "centre_eV": -10.11, "lower_mark_eV": -12.5, "upper_mark_eV": -4.4}, "Ge 4p": {"electrons_per_atom": 2.9, "centre_eV": -4.47, "lower_mark_eV": -8.6, "upper_mark_eV": -2.1}, "B 2p": {"electrons_per_atom": 2.6, "centre_eV": -3.79, "lower_mark_eV": -6.8, "upper_mark_eV": -1.7}}, "states_at_the_fermi_level_per_eV_per_atom": 0.35, "mean_states_per_eV_per_atom_in_ranges_from_the_fermi_level": {"−1.5 to 0 eV": 0.45, "−0.3 to 0 eV": 0.35, "0 to 0.3 eV": 0.35, "0 to 1.5 eV": 0.45}, "shares_at_the_fermi_level_percent": {"Ta 5d": 87, "B 2p": 3, "Ge 4p": 3, "the rest": 7}, "states_at_the_fermi_level_per_eV_per_atom_of_its_element": {"Ta 5d": 0.46, "Ge 4s": 0.004, "Ge 4p": 0.055, "B 2p": 0.063}}, "ground_state": {"method": "r²SCAN", "program": "our DFT code", "energy_above_hull_meV_per_atom": 25, "magnetic_order": "none"}, "notes_on_the_results": {"notes": ["Within 1.5 eV of the Fermi level the density of states, per eV and atom and averaged over about 0.1 eV, is highest (0.73) at the lower end of that range. Within 1.5 eV of the Fermi level it is lowest (0.29) at −0.90 eV."]}, "run_times": {"this_property": ["Our DFT code, r²SCAN single point with density of states (12 atoms, 252 k-points, 1,573-point k-mesh for the density of states): 17 s on 16 vCPUs (AMD EPYC)."]}}